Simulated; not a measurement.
{"what": "One O atom of 25 eV hits bare amorphous InGaZnO₄, along the normal, as an ion from a plasma would", "aimed_at": "point 1 of an evenly scattered sequence", "series": "Other records change one of the energy, the projectile, the angle, the aim and the surface.", "method": "Born–Oppenheimer dynamics on r²SCAN forces from plane-wave PAW DFT in VASP, at a cutoff of 400 eV, with the PAW files O_GW_new, Zn_GW, In_d_GW, Ga_d_GW and H_GW, the Γ point, Gaussian smearing of 0.08 eV and no dipole correction. Our script moved the atoms by velocity Verlet, with a varying time step. The slab was relaxed in r²SCAN, to forces of 0.04 eV/Å, and starts at rest, with no thermal or zero-point motion. The O arrives as a neutral atom with 25 eV far from the surface, and stands for an ion that has been neutralised on its way in. It starts spin-polarised, and the total spin is free to change. A lower spin is tried as it nears an atom, and is taken once it's the lower state, with the difference going into the projectile's motion. The atoms at the slab's back are on weak springs, with friction and a mass of at least 16 daltons, so that they take up the shock as a deep solid would. Atoms over 6.1 Å to the side of the first contact have a weaker friction, which takes up what would have spread sideways, unless the projectile has touched them or they're off their sites. Spin-polarised states are tried as atoms come loose. They're also tried every 70 steps while a bond is broken. From 48 fs on, up to 32 more trials come every four steps while a recoil of B, C, N, O, S, Se, Mo or W that has been torn from its bonds has no moment, or has come back with a high spin (when a lower one is tried), and up to 20 of them every ten steps while a bond is broken and there's no spin. A torn recoil counts as loose. If a trial's state is lower, and the atom or group that gains the moment is loose, that gets the difference back as motion, having been pulled back by too high a state. Otherwise the difference is lost. Whatever comes clear of the slab is taken out of the cell, and its energy is corrected for the rest of its way by calculating it and the slab apart. The run ends 60 fs after the last atom had 1 eV or was on its way out, or at a limit of time or steps. It goes on for up to 510 fs after the hardest collision while a halogen, or a projectile heavier than He, is driven in and most of the energy is potential, since it may then rebound. If a bond has changed, an atom other than H is over 2 Å from its place, or the slab has gained or lost an atom, it's then relaxed with its back held, which is a sudden quench.", "surface": "The slab was cut from a glass that the learned potential PET-MAD-S 1.6 quenched from the melt, and that r²SCAN+rVV10 relaxed to zero stress. Its lower part is held, and carries three split water molecules. That potential placed the water, and annealed the slab, and r²SCAN+rVV10 then chose among several forms. This is one patch of 1.2 nm² of one glass, whose sites differ from each other and from other patches'. For this impact it was repeated sideways, to 2 times the area. The cell is Ga₂₄In₂₄Zn₂₄O₁₀₂H₁₂, over 233 Å², and 11.4 Å thick. Here only 40 atoms count as its back, and the rest are free.", "known_errors": "This is one trajectory, and no yield or mean. The first collision changes smoothly with the aim and the energy, but what leaves and what damage stays can change wholly with a shift of a few tenths of an Å, as a real surface's vibrations would bring. The surface is undamaged, where one under a plasma is soon disordered. The electrons stay in their ground state, so an ion's neutralisation energy and any heating of the electrons are left out. Along the part of its path that lies no more than 1 Å outside the slab, Lindhard and Scharff's formula puts the projectile's loss to them at 1.6 eV (6% of its energy), which is only a rough guide for so slow an atom. A real atom needs spin–orbit coupling to change its total spin, and so may well keep it through a collision in which this one loses it. The usual cells' sizes and frictions were tested with the learned potential NEP89 and a ZBL repulsion, on 780 impacts of Ar at 25 to 75 eV on 13 surfaces, against cells of about 800 to 1,500 atoms, which for the amorphous ones were wider but no deeper. The projectile's fate was the same in 97%, and the energy that it kept differed by a mean 0.4% of the impact's. Where either cell lost an atom off its top, both lost as many in about 70%. The counts of broken bonds differed by 28% of their mean. This sort of impact hasn't been checked against measurements.", "depths": "Depths count down from the host's top, which is the highest atom of its own elements in the slab at rest, outside any loose molecule, and are negative above that. Bonds are judged by distance.", "first_atoms_near_the_line_of_flight_in_r²SCAN": [{"atom": "O", "depth_Å": 2.03, "off_the_line_by_Å": 0.86, "bonded_to": "1 Ga, 1 In and 1 Zn", "its_shortest_bond_Å": 1.86, "Bader_charge_e": -1.24}, {"atom": "Zn", "depth_Å": 2.03, "off_the_line_by_Å": 1.02, "bonded_to": "3 O", "its_shortest_bond_Å": 1.87, "Bader_charge_e": 1.23}, {"atom": "In", "depth_Å": 3.81, "off_the_line_by_Å": 1.78, "bonded_to": "5 O", "its_shortest_bond_Å": 2.11, "Bader_charge_e": 1.9}, {"atom": "O", "depth_Å": 4.96, "off_the_line_by_Å": 1.19, "bonded_to": "2 Ga and 1 In", "its_shortest_bond_Å": 1.88, "Bader_charge_e": -1.3}], "the_hardest_collision": {"about": "The step with the greatest force on the projectile, before anything had left. Its potential energy counts from the slab at rest and the projectile far away, and is a single point in each method on r²SCAN's structures.", "fs": 16.6, "depth_Å": 1.39, "nearest_atom": "O", "distance_Å": 1.09, "r²SCAN_force_eV_per_Å": 44.7, "the_projectile's_kinetic_energy_eV": 10.48, "potential_energy_eV": {"r²SCAN": 11.86, "r²SCAN+rVV10": 11.75, "PBEsol": 10.48, "RPBE": 12.23}, "the_methods'_spread": "1.75 eV, which is 7% of the impact's energy"}, "starting_structure": {"about": "36 atoms at and beneath the first contact, relaxed in r²SCAN. All places are in Cartesian Å, with x and y from the aim, and z from the host's top. The line of flight crosses x = y = 0 at z = 1.94.", "cell": [[-10.511, 10.751, 0.0], [-11.147, -10.751, 0.0], [0.0, 0.0, 25.4]], "r²SCAN_gap_on_these_k-points_eV": 2.0, "atoms": ["O 2.21 2.76 0.00", "O -2.07 -4.00 -0.42", "In 3.62 1.94 -1.18", "Ga 1.60 3.92 -1.21", "O -0.29 3.81 -1.58", "Zn 2.17 -3.83 -1.62", "O 3.87 -3.15 -1.79", "Ga -2.45 -2.99 -1.89", "O 0.25 0.82 -2.03", "Zn -0.13 -1.01 -2.03", "O -2.01 -1.23 -2.21", "O 3.04 0.37 -2.40", "Ga -0.86 2.26 -2.41", "Zn 3.28 -1.47 -2.44", "O -2.61 1.77 -2.57", "Ga -4.47 2.13 -2.59", "O 1.21 -2.29 -2.61", "O 2.87 3.57 -2.60", "O -1.14 -4.04 -2.88", "O -4.80 0.55 -3.59", "In -2.76 0.05 -3.80", "In 1.53 0.92 -3.81", "O -0.12 2.28 -4.15", "O 4.22 -1.61 -4.20", "Ga 0.74 -2.62 -4.41", "Ga 4.60 0.15 -4.69", "O 0.86 -0.82 -4.96", "Ga -0.46 3.87 -5.02", "O 3.18 1.38 -5.02", "O -0.65 -3.59 -5.27", "O -2.62 -1.07 -5.46", "O 1.97 -3.48 -5.48", "O -2.69 1.69 -5.54", "Zn -1.07 1.88 -6.76", "O 0.76 1.30 -6.80", "Ga 1.06 -0.52 -6.82"]}, "run_times": ["r²SCAN relaxation in VASP, 2 runs (186 atoms): 4,363 to 9,011 s each on 32 vCPUs (AMD EPYC).", "single points of a free atom or molecule in VASP, in several spin states (r²SCAN) (1 atoms): 85 s on 16 vCPUs (AMD EPYC).", "a leg of a r²SCAN trajectory in VASP, 17 runs (187 atoms): 7,505 to 26,497 s each on 32 vCPUs (AMD EPYC, Intel Xeon).", "single points in VASP (r²SCAN, r²SCAN+rVV10, PBEsol, RPBE), 2 runs (186 to 187 atoms): 1,513 to 1,738 s each on 32 vCPUs (AMD EPYC, Intel Xeon).", "single points of a free atom or molecule in VASP, in several spin states (r²SCAN, r²SCAN+rVV10, PBEsol, RPBE) (1 atoms): 234 s on 16 vCPUs (AMD EPYC).", "r²SCAN single point in VASP, with Bader's charges by critic2 (186 atoms): 1,355 s on 32 vCPUs (AMD EPYC)."]}